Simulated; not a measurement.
{"material": "amorphous SiO₂/largely crystalline HfO₂ with an oxide layer of 50% Ce and 50% Sc", "family": "dipole layers between amorphous silica and largely crystalline hafnia", "design": {"dopant": "Sc", "codopant": "Ce", "share": 50}, "added_cations_1e14_per_cm2": {"Ce": 3.63, "Sc": 3.63}, "method": "Learned potentials made this structure. NEP89 quenched the two films, and PET-MAD relaxed them, and then, with every mass set to 25 u, melted the middle of the stack at 5000 K, held it at 3200 K for 4.5 ps, cooled it to 1400 K in 9 ps and then to 100 K, and relaxed it. r²SCAN at 500 eV (PAW, Γ point, dipole correction) then relaxed it for up to 12 steps, towards 0.12 eV/Å. Atoms tagged 0 stayed where the potentials put them, and those tagged 2 moved as one body. The undoped stacks' and crystalline oxides' values were calculated beforehand in the DFT code, with the same PAW files. A threshold shift is the vacuum step of a blank, which is the same stack with a layer of HfO₂, less this stack's.", "check_against_measurements": "This method missed its check: for six elements, differences between mean shifts were 0.32 V off, where 0.25 was allowed and predicting no change gives 0.44. That supports a large change's direction, and not its size. The other quantities are unchecked. No measured shift was compared for Ce. Measured with Sc alone, in other stacks: −0.05 V for a whole film of its oxide, with fixed charge taken out (Adachi et al., ECS Transactions 11(4), 157, 2007).", "limits": "There is no silicon channel, gate metal or fixed charge, and the layer was put at the interface by hand. The potentials have no explicit long-range electrostatics. PET-MAD's energies favour large dipoles more than r²SCAN's do, so it probably exaggerates differences between layers. The slab's free faces can set its gap. The melt's height is fixed by an assumed volume for each oxide, which the added thickness mostly repeats.", "note": "This is one small glass. Its step scatters from glass to glass by 0.6 to 1.2 V, depending on the layer, so only the mean of many is a prediction. A state's shares are as the DFT code divides it among the atoms, and another division would give other shares.", "zero_of_the_shifts": "The blank only adds HfO₂ to HfO₂, which should shift nothing, yet its vacuum step lies 0.26 ± 0.05 V from that of the stack with no layer, for an unknown cause. So the zero of these shifts is unsure by about that much, and those from the blank were mostly more negative than the measured ones.", "threshold_shift_of_all_cells_V": {"mean": -0.417, "standard_error": 0.062, "cells": 126, "mean_from_the_stack_with_no_layer": -0.152}, "r2SCAN": {"vacuum_step_hafnia_less_silica_eV": -0.907, "slab_gap_eV": 1.266, "highest_filled_state_shares": {"Si": 0.0, "O": 0.95, "Hf": 0.05, "Ce": 0.0, "Sc": 0.0}, "lowest_empty_state_shares": {"Si": 0.0, "O": 0.04, "Hf": 0.0, "Ce": 0.96, "Sc": 0.0}, "threshold_shift_V": -0.934, "largest_force_left_eV_per_angstrom": 0.118, "dopants": {"Ce": {"effective_coordination_number": 5.58, "oxygen_bond_angstrom": 2.275, "share_of_its_oxygens_on_Si": 0.35, "share_of_its_oxygens_on_Hf": 0.65}, "Sc": {"effective_coordination_number": 4.77, "oxygen_bond_angstrom": 2.085, "share_of_its_oxygens_on_Si": 0.44, "share_of_its_oxygens_on_Hf": 0.56}}, "Si_O_Si_bridges": 41, "oxygens_on_one_Si": 14, "O_O_bonds": 0}, "structure_from_the_learned_potentials": {"cell_angstrom": [10.5, 10.5, 29.0], "elements": "Si O O O O Si Si O O O Si O Si O O Si Si O Si Si O O O O O O O Si O O Si O O O O O O O Si O Si Si O O Si O Si O O O O Si O O O O Si O O O Si O O Si O O Si O O Si Si Si O O O O Hf O O Hf Hf O O O O O Hf O O O O O Hf O O O Hf O O O O O O Hf O O Hf Hf Hf O O O O O Hf O O Hf Hf Hf O O Hf O O Hf O O O O Hf Hf O O Hf O Hf O Hf Hf O Hf Hf O Ce O O O Ce O O O O O Sc Sc Ce Sc O Sc O O O O O Ce", "tags": "1111101001001000110101010100110100111100100110101001001000011110010110111121112112111211121211222122111121221212211111122222212121221122221222221111111111111111111111", "positions_angstrom": [[7.98, 5.023, 11.143], [4.587, 5.574, 17.836], [2.462, 9.728, 14.346], [7.183, 10.083, 11.928], [8.035, 4.816, 12.724], [1.683, 9.349, 5.842], [9.071, 7.046, 9.5], [3.358, 4.165, 8.438], [4.925, 0.256, 5.6], [0.325, 10.094, 12.082], [9.61, 0.079, 6.027], [5.833, 0.377, 8.067], [4.142, 2.299, 11.183], [0.012, 7.313, 8.719], [5.95, 8.423, 5.27], [5.747, 9.278, 8.336], [8.358, 2.222, 9.915], [4.91, 3.68, 10.797], [7.364, 8.308, 6.114], [6.576, 1.129, 11.95], [2.105, 6.207, 7.686], [1.402, 4.356, 12.786], [8.967, 1.576, 5.848], [1.312, 1.906, 14.128], [4.511, 8.769, 7.391], [5.752, 8.937, 9.925], [7.072, 8.589, 7.698], [4.584, 9.181, 5.797], [9.432, 1.14, 10.371], [4.974, 1.044, 11.755], [1.116, 0.447, 8.147], [9.184, 6.133, 10.869], [8.209, 4.13, 6.539], [3.106, 8.949, 5.119], [9.067, 0.205, 18.168], [3.899, 5.709, 12.097], [6.964, 1.778, 10.535], [2.921, 4.748, 15.617], [8.014, 2.541, 6.771], [8.266, 6.064, 8.439], [0.369, 0.675, 10.942], [0.682, 6.831, 7.314], [0.907, 7.991, 6.236], [0.964, 2.096, 11.477], [6.912, 8.661, 11.071], [1.533, 2.036, 8.132], [1.675, 2.707, 12.791], [8.243, 2.182, 8.342], [1.819, 5.354, 10.378], [2.145, 10.183, 7.154], [6.48, 2.259, 6.363], [3.743, 8.945, 14.982], [10.131, 0.107, 7.584], [10.202, 5.732, 6.658], [6.492, 5.59, 10.719], [7.892, 6.78, 5.945], [8.597, 5.654, 6.889], [3.987, 2.076, 7.172], [8.492, 9.428, 5.707], [8.242, 8.3, 10.14], [2.212, 5.586, 11.984], [4.121, 6.114, 9.588], [8.569, 3.754, 10.356], [5.31, 1.259, 6.804], [0.48, 10.253, 5.148], [3.444, 1.884, 9.791], [3.064, 2.584, 8.37], [1.181, 0.01, 9.689], [6.566, 7.687, 12.318], [2.675, 5.5, 9.005], [4.892, 5.294, 10.772], [7.39, 3.359, 17.612], [1.437, 6.826, 12.63], [2.142, 0.115, 18.205], [1.977, 9.245, 22.067], [9.151, 0.408, 14.38], [5.251, 6.367, 19.545], [7.15, 5.592, 20.125], [8.976, 9.245, 22.066], [3.888, 9.209, 18.462], [2.06, 1.33, 19.823], [3.728, 8.919, 23.88], [9.491, 8.256, 13.815], [7.007, 1.958, 13.248], [8.612, 3.016, 18.659], [1.973, 1.273, 21.866], [9.225, 1.065, 16.252], [0.428, 2.568, 19.78], [3.743, 0.015, 20.231], [5.476, 3.994, 22.066], [6.03, 2.877, 18.326], [8.977, 3.997, 22.069], [5.291, 1.528, 19.679], [3.651, 5.289, 20.291], [3.726, 1.226, 23.82], [0.226, 6.478, 23.83], [3.728, 10.358, 22.349], [3.56, 2.503, 19.48], [7.227, 6.477, 23.825], [1.978, 3.997, 22.064], [8.717, 7.931, 17.703], [0.396, 10.236, 16.144], [3.674, 7.752, 19.869], [0.149, 4.0, 18.389], [0.229, 3.667, 23.879], [2.184, 7.842, 17.846], [5.476, 7.773, 23.456], [0.226, 10.36, 22.35], [8.519, 6.261, 16.425], [7.225, 3.668, 23.881], [3.945, 2.311, 16.332], [0.226, 8.921, 23.879], [8.974, 1.274, 21.869], [7.278, 0.552, 20.087], [4.596, 4.256, 16.375], [7.11, 4.854, 17.048], [7.747, 2.543, 16.201], [9.182, 1.367, 19.82], [8.877, 6.72, 19.759], [8.976, 7.774, 23.456], [8.978, 6.525, 21.872], [3.728, 6.477, 23.828], [5.476, 2.522, 23.455], [5.474, 1.272, 21.869], [0.226, 1.227, 23.822], [2.018, 6.458, 19.685], [7.225, 8.918, 23.88], [3.827, 9.66, 16.433], [5.474, 6.52, 21.872], [0.272, 7.731, 19.706], [8.977, 2.522, 23.455], [1.976, 7.774, 23.459], [3.249, 2.682, 12.462], [0.223, 0.049, 20.207], [0.227, 5.112, 22.356], [5.478, 9.244, 22.064], [3.728, 5.111, 22.354], [7.227, 1.226, 23.826], [7.212, 9.415, 18.405], [7.227, 5.109, 22.354], [1.975, 6.525, 21.875], [1.977, 2.522, 23.452], [7.228, 10.36, 22.352], [3.726, 3.668, 23.879], [2.332, 1.174, 16.023], [5.456, 0.088, 18.344], [7.57, 10.075, 16.31], [8.964, 4.865, 15.006], [0.323, 9.081, 18.091], [1.687, 5.219, 18.055], [0.146, 6.661, 15.728], [5.657, 8.06, 18.306], [7.745, 8.344, 19.983], [0.229, 2.432, 16.947], [7.374, 3.696, 14.306], [5.475, 6.825, 14.013], [10.036, 6.206, 13.568], [2.103, 6.348, 16.313], [5.683, 4.772, 14.675], [0.388, 9.804, 13.957], [7.154, 7.207, 15.145], [0.232, 5.243, 20.245], [5.196, 8.994, 14.222], [9.345, 5.492, 18.111], [3.609, 7.307, 15.069], [7.5, 9.341, 14.345]]}, "structure_after_r2SCAN": {"cell_angstrom": [10.5, 10.5, 29.0], "elements": "Si O O O O Si Si O O O Si O Si O O Si Si O Si Si O O O O O O O Si O O Si O O O O O O O Si O Si Si O O Si O Si O O O O Si O O O O Si O O O Si O O Si O O Si O O Si Si Si O O O O Hf O O Hf Hf O O O O O Hf O O O O O Hf O O O Hf O O O O O O Hf O O Hf Hf Hf O O O O O Hf O O Hf Hf Hf O O Hf O O Hf O O O O Hf Hf O O Hf O Hf O Hf Hf O Hf Hf O Ce O O O Ce O O O O O Sc Sc Ce Sc O Sc O O O O O Ce", "tags": "1111101001001000110101010100110100111100100110101001001000011110010110111121112112111211121211222122111121221212211111122222212121221122221222221111111111111111111111", "positions_angstrom": [[7.983, 5.003, 11.109], [4.658, 5.493, 17.694], [2.556, 9.677, 14.221], [7.186, 10.044, 11.903], [8.016, 4.797, 12.686], [1.683, 9.349, 5.842], [9.077, 7.042, 9.49], [3.358, 4.165, 8.438], [4.925, 0.256, 5.6], [0.343, 10.046, 12.028], [9.61, 0.079, 6.027], [5.833, 0.377, 8.067], [4.167, 2.282, 11.158], [0.012, 7.313, 8.719], [5.95, 8.423, 5.27], [5.747, 9.278, 8.336], [8.372, 2.202, 9.909], [4.945, 3.654, 10.76], [7.364, 8.308, 6.114], [6.588, 1.089, 11.93], [2.105, 6.207, 7.686], [1.422, 4.334, 12.761], [8.967, 1.576, 5.848], [1.353, 1.866, 14.093], [4.511, 8.769, 7.391], [5.754, 8.916, 9.921], [7.072, 8.589, 7.698], [4.584, 9.181, 5.797], [9.448, 1.123, 10.359], [4.986, 1.024, 11.746], [1.116, 0.447, 8.147], [9.188, 6.118, 10.851], [8.209, 4.13, 6.539], [3.106, 8.949, 5.119], [9.206, 0.094, 18.058], [3.93, 5.66, 12.063], [6.977, 1.751, 10.524], [3.017, 4.64, 15.481], [8.014, 2.541, 6.771], [8.266, 6.064, 8.439], [0.386, 0.656, 10.92], [0.682, 6.831, 7.314], [0.907, 7.991, 6.236], [0.982, 2.074, 11.457], [6.93, 8.633, 11.04], [1.533, 2.036, 8.132], [1.702, 2.683, 12.765], [8.243, 2.182, 8.342], [1.828, 5.349, 10.378], [2.145, 10.183, 7.154], [6.48, 2.259, 6.363], [3.82, 8.87, 14.858], [10.131, 0.107, 7.584], [10.202, 5.732, 6.658], [6.508, 5.56, 10.65], [7.892, 6.78, 5.945], [8.597, 5.654, 6.889], [3.987, 2.076, 7.172], [8.492, 9.428, 5.707], [8.268, 8.306, 10.118], [2.251, 5.564, 11.975], [4.131, 6.113, 9.566], [8.6, 3.731, 10.351], [5.31, 1.259, 6.804], [0.48, 10.253, 5.148], [3.456, 1.867, 9.777], [3.064, 2.584, 8.37], [1.207, -0.004, 9.676], [6.634, 7.621, 12.263], [2.675, 5.5, 9.005], [4.908, 5.266, 10.726], [7.493, 3.263, 17.527], [1.492, 6.807, 12.632], [2.235, -0.007, 18.08], [2.106, 9.074, 21.936], [9.238, 0.34, 14.291], [5.371, 6.236, 19.421], [7.274, 5.436, 19.982], [9.105, 9.074, 21.934], [4.0, 9.074, 18.34], [2.185, 1.198, 19.709], [3.857, 8.748, 23.749], [9.532, 8.186, 13.745], [7.049, 1.892, 13.229], [8.73, 2.906, 18.556], [2.102, 1.101, 21.734], [9.348, 0.978, 16.164], [0.553, 2.42, 19.656], [3.863, -0.132, 20.097], [5.606, 3.822, 21.935], [6.146, 2.763, 18.238], [9.106, 3.826, 21.938], [5.41, 1.384, 19.557], [3.782, 5.144, 20.15], [3.855, 1.055, 23.689], [0.354, 6.307, 23.699], [3.857, 10.186, 22.218], [3.679, 2.354, 19.335], [7.356, 6.306, 23.694], [2.107, 3.825, 21.933], [8.838, 7.841, 17.576], [0.49, 10.12, 16.036], [3.79, 7.614, 19.746], [0.256, 3.887, 18.292], [0.358, 3.496, 23.748], [2.29, 7.717, 17.736], [5.605, 7.601, 23.325], [0.355, 10.188, 22.219], [8.615, 6.175, 16.334], [7.354, 3.496, 23.75], [4.062, 2.198, 16.238], [0.355, 8.749, 23.748], [9.103, 1.102, 21.738], [7.398, 0.402, 19.942], [4.67, 4.146, 16.272], [7.216, 4.756, 16.949], [7.86, 2.451, 16.119], [9.315, 1.242, 19.705], [8.988, 6.585, 19.653], [9.105, 7.602, 23.325], [9.107, 6.353, 21.74], [3.857, 6.305, 23.697], [5.605, 2.35, 23.324], [5.603, 1.101, 21.738], [0.355, 1.055, 23.691], [2.148, 6.311, 19.551], [7.354, 8.747, 23.749], [3.892, 9.561, 16.321], [5.603, 6.349, 21.741], [0.387, 7.569, 19.589], [9.106, 2.35, 23.324], [2.105, 7.603, 23.328], [3.274, 2.684, 12.429], [0.343, -0.106, 20.071], [0.356, 4.94, 22.225], [5.607, 9.072, 21.932], [3.856, 4.939, 22.223], [7.356, 1.054, 23.695], [7.32, 9.308, 18.301], [7.356, 4.938, 22.223], [2.104, 6.353, 21.744], [2.106, 2.35, 23.32], [7.357, 10.188, 22.221], [3.855, 3.496, 23.748], [2.427, 1.07, 15.935], [5.561, -0.032, 18.202], [7.68, 10.0, 16.227], [9.061, 4.774, 14.921], [0.427, 8.965, 18.002], [1.786, 5.093, 17.908], [0.232, 6.589, 15.602], [5.773, 7.941, 18.186], [7.859, 8.205, 19.856], [0.37, 2.304, 16.851], [7.442, 3.625, 14.259], [5.576, 6.746, 13.952], [10.068, 6.135, 13.479], [2.202, 6.243, 16.192], [5.759, 4.697, 14.602], [0.46, 9.695, 13.887], [7.25, 7.131, 15.054], [0.367, 5.072, 20.111], [5.281, 8.928, 14.123], [9.467, 5.39, 17.989], [3.682, 7.234, 14.942], [7.578, 9.28, 14.268]]}, "run_times": ["melt and quench of 2 cells with the learned potential PET-MAD, 64 runs (166 atoms): 2,159 to 4,455 s each on 4 vCPUs (AMD EPYC, Intel Xeon).", "r²SCAN relaxation, 127 runs (166 atoms): 387 to 5,953 s each on 16 vCPUs (AMD EPYC, Intel Xeon).", "HSE06 single point, 4 runs (166 atoms): 468 to 1,099 s each on 16 vCPUs (AMD EPYC, Intel Xeon)."]}